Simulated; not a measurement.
{"formula": "La3Ni", "space_group": "Pnma", "property": "relaxed structure and ground state", "method": {"name": "PBE", "program": "VASP 6.6.1", "in_general": "The crystal is relaxed with density functional theory in VASP, a plane-wave PAW code, using PBE, a GGA functional, with spin. DFT starts from a learned potential's guess (PET-MAD or PET-OMat) where that lies near the starting structure, and from the starting structure too where the guess goes far. A few collinear magnetic orders are tried wherever a moment survives, and the relaxation keeps the starting symmetry unless such an order lowers it. All this is at 0 K, for perfectly ordered crystals, without zero-point energy, spin–orbit coupling, a Hubbard U or long-range dispersion forces. VASP gives the energies, forces and stresses, and our own optimiser moves the atoms and the cell, with the stress corrected for the finite cutoff."}, "structure": {"cell": {"a": 7.177, "b": 10.25, "c": 6.606}, "sites": [["La", "4c", 0.0361, 0.25, 0.1485], ["La", "8d", 0.1708, 0.0685, 0.6727], ["Ni", "4c", 0.3813, 0.25, 0.9259]], "relaxed_in": "PBE", "starting_structure": "a calculated one from the Materials Project", "before_relaxation": {"space_group": "Pnma", "cell": {"a": 7.111, "b": 10.253, "c": 6.682}, "sites": [["La", "4c", 0.0423, 0.25, 0.1447], ["La", "8d", 0.1628, 0.0697, 0.6754], ["Ni", "4c", 0.3789, 0.25, 0.9331]]}}, "values": {"volume_Å3_per_atom": 30.37, "density_g_per_cm3": 6.5, "formation_energy_eV_per_atom": -0.19, "band_gap_eV": 0.0, "magnetic_order": "none"}, "notes_on_the_results": {"notes": ["Relaxed La₃Ni: space group Pnma, 16 atoms in the primitive cell, 30.37 Å³ per atom, 6.50 g/cm³", "Neighbours: La1 has 2 Ni at 2.88 and 3.02 Å (142° apart) and 10 La at 3.78 to 3.89 Å. La2 has 3 Ni (1 at 2.86, 1 at 2.92 and 1 at 3.67 Å, the nearest two 95° apart) and 10 La at 3.63 to 3.89 Å. Ni has 8 La (6 at 2.86 to 3.02 and 2 at 3.67 Å).", "Formation energy: −0.190 eV per atom, from double hcp La (space group P6_3/mmc) and ferromagnetic fcc Ni (space group Fm-3m).", "Magnetism: no moments. No lower state came from starting with parallel or opposed spins.", "Band gap (PBE): none, so it is a metal. The density of states at the Fermi level, averaged over about 0.1 eV, is 1.18 per eV per atom."]}, "run_times": {"this_calculation": ["VASP, PBE single point, 11 runs (16 atoms): from 3.9 min (75 k-points, light settings) to 9.1 min (75 k-points, spin-polarised, light settings) on 32 vCPUs, summing to 76 min.", "The learned potential PET-OMat, finite-difference Hessian to precondition DFT's relaxation (16 atoms): 10 s on 4 vCPUs (AMD EPYC).", "VASP, PBE relaxation (16 atoms, 54 k-points, 5 steps): 12 min on 32 vCPUs (Intel Xeon).", "VASP, PBE single point with band energies (16 atoms, 96 k-points, bands at 72 k-points): 27 min on 32 vCPUs (AMD EPYC).", "Together these used 61 vCPU-hours."]}}